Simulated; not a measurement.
{"formula": "Na2HAt", "space_group": "P4/nmm", "property": "electric field gradients and quadrupole couplings", "method": {"name": "r²SCAN", "program": "dft", "known_error": "In our tests on 74 crystals, 83 quadrupole couplings of various elements lay typically 10% from the measured ones, and within 25% four times in five, though small ones can be far off."}, "notes": ["The gradients are for atoms at rest. Vzz is the tensor's principal value of largest size. A coupling is the size of eQVzz/h, for the isotope's tabulated quadrupole moment Q (Stone, IAEA, INDC(NDS)-0833, 2021). A site's number counts its element's sites in the structure's order.", "Spin–orbit coupling is left out, which can move the gradients at and beside At. In our tests it moved some heavy elements' by next to nothing, and Bi's in Bi₂Se₃ by over half.", "We haven't compared a gradient at At with measurement, so the known error doesn't cover it.", "Our tests had no ²H.", "The remaining notes are on the crystal's structure and ground state.", "Nearly all the compounds of At from which the hull is built are copies of like elements' compounds, so a missing competing phase is likelier than usual.", "Spin–orbit coupling, left out unless a result names it, is strong in At. In our r²SCAN tests it raised four astatides' formation energies by 0.2 eV per At atom, lowered KAtF₄'s by as much, and narrowed the astatides' gaps by up to 0.9 eV.", "The gap in r²SCAN is typically 20 to 30% too narrow, by our tests.", "With spin–orbit coupling a gap in r²SCAN is usually too narrow, so it needn't be nearer the real one than the gap without."], "values": {"sites": {"Na1": {"Vzz_1e21_V_per_m2": 1.09, "asymmetry": 0.0, "Vzz_axis": "along c", "isotope": "23Na", "quadrupole_coupling_size_MHz": 2.74, "highest_NQR_line_MHz": 1.37}, "Na2": {"Vzz_1e21_V_per_m2": -0.71, "asymmetry": 0.0, "Vzz_axis": "along c (towards a neighbouring H)", "isotope": "23Na", "quadrupole_coupling_size_MHz": 1.78, "highest_NQR_line_MHz": 0.892}, "H": {"Vzz_1e21_V_per_m2": -0.01, "asymmetry": 0.0, "isotope": "2H", "quadrupole_coupling_size_MHz": 0.0007, "highest_NQR_line_MHz": 0.0005}, "At": {"Vzz_1e21_V_per_m2": -4.83, "asymmetry": 0.0}}}, "structure": {"origin_choice": 2, "cell": {"a": 4.625, "c": 9.348}, "sites": [["Na", "2a", 0.75, 0.25, 0], ["Na", "2c", 0.25, 0.25, 0.3191], ["H", "2c", 0.25, 0.25, 0.0738], ["At", "2c", 0.25, 0.25, 0.6786]], "relaxed_in": "r²SCAN", "starting_structure": "a guess, made by putting other elements into another crystal's structure, with its cell estimated from like compounds, by learned potentials and a fit to DFT's volumes"}, "ground_state": {"method": "r²SCAN", "program": "dft", "energy_above_hull_meV_per_atom": 20, "magnetic_order": "none"}, "run_times": {"this_property": ["r²SCAN single point with electric field gradients (8 atoms, 192 k-points): 9 s on 4 vCPUs (Intel Xeon)."]}}